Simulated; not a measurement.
{"stack_from_the_bottom_up": "Mo(110) | Rh2Si-terminated RhSi(101)", "subject": "The electrical resistance and the adhesion of a clean, sharp join of two conductors, as at the floor of a via in a chip's wiring.", "series": ["Sharp joins with Mo(110) (what changes is the other conductor, and with it the match of the lattices)", "Sharp joins with Rh2Si-terminated RhSi(101) (what changes is the other conductor, and with it the match of the lattices)"], "method": {"structure": "Plane-wave PAW r²SCAN in our DFT code, at 0 K, with a smooth cutoff centred on 450 eV and no spin–orbit coupling. The slab has 88 atoms and 54 Å², with vacuum beyond it and a dipole correction. Its crystals share one plane lattice, at which each bulk was relaxed along the normal. Each lead's outer planes keep that bulk's spacing, and the upper ones move as one block. The rest was relaxed with 16 k-points in the plane and 0.2 eV of Gaussian smearing, without spin.", "search": "The learned potentials PET-MAD-XS and PET-MAD proposed forms, in 360 relaxations and short anneals. Those varied each crystal's translation and twin, and the number of each lead's atoms at its face (by whole formula units), which come from or go to its bulk. 2 of 2 independent searches ended within 0.01 J/m² of PET-MAD's lowest. r²SCAN relaxed 6 forms, and the lowest that kept both leads' crystals whole is given. The faces, their terminations and orientation, and the repeat were chosen, and not searched. The interfaces were kept sharp, so mixing and reaction weren't tried.", "resistance": "Landauer transmission at zero bias between two semi-infinite perfect crystals, from plane-wave PAW DFT in our DFT code, in r²SCAN, PBEsol and LAK (the meta-GGA of Lebeda, Aschebrock and Kümmel), all on one structure. The junction's potential comes from a slab of 168 atoms, with about 15 Å or more of each crystal, k-points that span 38 Å or more, a Gaussian smearing of 0.1 eV and no search for lower electronic states. Each crystal's potential comes from a bulk run of its own. The plane waves fade out smoothly around 450 eV in r²SCAN, 360 eV in PBEsol and 570 eV in LAK. The conductance per area, G, is averaged over the electrons' energies at 300 K, with the atoms at rest, and is summed over 98 inequivalent k-points in r²SCAN, on a fixed mesh of 16×12. With G₁ and G₂ the perfect crystals' ballistic conductances, the specific resistance is 1/G − (1/G₁ + 1/G₂)/2, a formula that takes the arriving electrons' directions to be randomised. 1 fΩ m² is 10⁻¹⁵ Ω m².", "adhesion": "The work of adhesion parts two materials. A bare lead is left with a perfect, pure face, for which any atoms come from or go to its bulk. Each half keeps the stack's plane lattice, and was shaken and relaxed by r²SCAN, with no search for reconstructions. The energies are single points with 32 k-points and 0.15 eV of smearing, extrapolated to none, each with a search for lower electronic states, which tries other magnetic orders in r²SCAN only. PBEsol and RPBE use r²SCAN's structures, scaled evenly to their own mean volume of the two leads."}, "checks_and_errors": {"resistance": "This method missed its lab check. On sharp joins of 27 pairs of elemental metals, the main method differed from the resistances measured in cold, mostly sputtered multilayers by a factor of 1.8 on average, with 16 too high, and several off by over threefold. A magnet counted by a quarter of the sum of its two spins' resistances. Without the 4 pairs that mix most in those samples the mean factor was 1.6. Where two pairs' measurements differ by over 75%, it ordered them rightly 83% of the time. Through a layer of h-BN it was many orders of magnitude under the one measurement, whose transferred sheet may not have been in clean contact. We found no usable measurement for a conducting liner, a residue or a compound's join. As a second code, SIESTA with TBtrans repeated 88 of our smaller junctions in PBEsol, on the same structures and by the same formula. Of those, 53 had a liner or residue, and 81 were drawn at random. It gave no result on 2 more. It hadn't finished 2 more. Our DFT code's whole resistance differed from SIESTA's by a median 1.9%, and by at most 17%.", "adhesion": "Works of adhesion missed our lab check, on 12 similar pairs, nearly all with Cu. Clean cells at 0 K differed from the measurements, most of which were made hot, by 99% of their size on average (10 too high).", "our_tests_of_these_stacks": "In 12 stacks, longer leads with refined k-points moved the resistance by under 4%, but by 9% through graphene. In eight, denser k-points moved the work by under 1%. Relaxing 4 Å more of each lead moved the work by up to 3%, and the resistance by up to 4% in six joins and by 5, 9 and 21% through three crystalline films. In 12 joins drawn at random, a search of twice the effort from another seed found a form over 0.01 J/m² lower once, by 0.02 J/m². Another orientation can change both values far more. ", "limits": "A real join is often rough, mixed or contaminated. A small repeat has no widely spaced misfit dislocations, and fixes the crystals' orientation and strain."}, "layers_in_r²SCAN": {"lower Mo": {"crystal": "bcc", "surface_cells": 8, "principal_strains_in_the_plane_percent": [-1.0, -2.6], "strain_along_the_normal_percent": 1.7}, "upper RhSi": {"crystal": "MnP type", "axes_of_its_indices_A": [5.5, 3.1, 6.4], "surface_cells": 2, "principal_strains_in_the_plane_percent": [2.7, 1.0], "strain_along_the_normal_percent": -1.4, "least_angle_between_its_closest_rows_and_those_of_the_crystal_below_deg": 4}, "atoms_added_to_the_lower_and_the_upper_lead's_perfect_face": [0, 0]}, "resistance": {"by_method": {"r²SCAN": {"specific_resistance_fOhm_m2": 7.27, "conductance_per_fOhm_m2": 0.09617, "perfect_crystal's_ballistic_conductance_per_fOhm_m2": {"lower Mo": 1.2, "upper RhSi": 0.184}, "percent_of_channels_reflected": {"lower Mo": 92.0, "upper RhSi": 47.8}, "percent_that_must_reflect_for_want_of_a_channel_at_the_same_wavevector_of_this_cell": {"lower Mo": 85.0, "upper RhSi": 0.0}, "change_in_the_resistance_on_every_other_k_point_percent": 3.9}, "PBEsol": {"specific_resistance_fOhm_m2": 7.08, "conductance_per_fOhm_m2": 0.09849, "perfect_crystal's_ballistic_conductance_per_fOhm_m2": {"lower Mo": 1.23, "upper RhSi": 0.188}, "percent_of_channels_reflected": {"lower Mo": 92.0, "upper RhSi": 47.5}, "percent_that_must_reflect_for_want_of_a_channel_at_the_same_wavevector_of_this_cell": {"lower Mo": 85.0, "upper RhSi": 0.0}, "change_in_the_resistance_on_every_other_k_point_percent": 4.9}, "LAK": {"specific_resistance_fOhm_m2": 7.5, "conductance_per_fOhm_m2": 0.09351, "perfect_crystal's_ballistic_conductance_per_fOhm_m2": {"lower Mo": 1.17, "upper RhSi": 0.181}, "percent_of_channels_reflected": {"lower Mo": 92.0, "upper RhSi": 48.2}, "percent_that_must_reflect_for_want_of_a_channel_at_the_same_wavevector_of_this_cell": {"lower Mo": 84.0, "upper RhSi": 0.0}, "change_in_the_resistance_on_every_other_k_point_percent": 5.9}}, "range_across_methods_as_percent_of_their_mean": 5.7, "what_it_adds_to_a_via_of_10_by_10_nm_in_r²SCAN_ohm": 72.7, "specific_resistance_if_the_join_scattered_every_electron_at_random_from_r²SCAN's_leads_fOhm_m2": 3.13}, "adhesion": {"lower Mo | upper RhSi": {"work_of_adhesion_J_m2": {"r²SCAN": 3.88, "PBEsol": 4.18, "RPBE": 3.24}, "work_functions_of_the_parted_faces_in_r²SCAN_eV": {"lower half": 4.67, "upper half": 4.46}}}, "with_copper_for_comparison": {"Cu(111) | Mo(110)": {"specific_resistance_fOhm_m2": {"r²SCAN": 1.46, "PBEsol": 1.39, "LAK": 1.53}, "work_of_adhesion_J_m2": {"r²SCAN": 3.58, "PBEsol": 3.82, "RPBE": 2.85}}, "Cu(111) | Rh2Si-terminated RhSi(101)": {"specific_resistance_fOhm_m2": {"r²SCAN": 5.34, "PBEsol": 5.37, "LAK": 5.42}, "work_of_adhesion_J_m2": {"r²SCAN": 2.67, "PBEsol": 2.89, "RPBE": 1.96}}}, "bonds_and_charges_in_r²SCAN": {"lower Mo | upper RhSi": {"spacing_of_the_two_first_layers_A": 2.19, "their_ranges_of_heights_A": [0.36, 0.1], "pairs_of_the_two_materials": {"Mo-Si": {"shortest_A": 2.71, "within_3.07_A": {"per_nm2": 22.1, "mean_A": 2.9}}, "Mo-Rh": {"shortest_A": 2.5, "within_3.44_A": {"per_nm2": 25.8, "mean_A": 2.85}}}, "atoms_at_the_interface": {"lower Mo": {"Mo": {"atoms": 8, "mean_bader_charge_e": 0.18}}, "upper RhSi": {"Rh": {"atoms": 4, "mean_bader_charge_e": -1.1}, "Si": {"atoms": 2, "mean_bader_charge_e": 0.18}}}}, "the leads' deeper relaxed planes": {"lower Mo": {"Mo": {"atoms": 16, "mean_bader_charge_e": 0.02}}, "upper RhSi": {"Si": {"atoms": 8, "mean_bader_charge_e": 0.85}, "Rh": {"atoms": 8, "mean_bader_charge_e": -0.74}}}, "net_bader_charge_e_per_nm2": {"lower Mo": 3.1, "upper RhSi": -3.1}}, "notes": ["In r²SCAN, PBEsol and LAK: a crystal has few channels. "], "structure": {"about": "The relaxed slab. Its first 16 atoms and its next 24 are perfect crystal, which the lower and the upper lead continue.", "cell_A": [[6.2406, 0.0, 0.0], [0.0, 8.6816, 0.0], [0.0, 0.0, 36.0]], "atoms_A": [["Mo", 0.0, 0.0, 8.766], ["Mo", 1.56, 2.17, 8.766], ["Mo", 3.12, 4.341, 8.766], ["Mo", 4.68, 6.511, 8.766], ["Mo", 1.56, 6.511, 8.766], ["Mo", 3.12, 0.0, 8.766], ["Mo", 4.68, 2.17, 8.766], ["Mo", 0.0, 4.341, 8.766], ["Mo", 1.56, 0.0, 6.5], ["Mo", 3.12, 2.17, 6.5], ["Mo", 4.68, 4.341, 6.5], ["Mo", 0.0, 6.511, 6.5], ["Mo", 3.12, 6.511, 6.5], ["Mo", 4.68, 0.0, 6.5], ["Mo", 0.0, 2.17, 6.5], ["Mo", 1.56, 4.341, 6.5], ["Si", 1.564, 0.565, 23.532], ["Si", 4.685, 0.565, 23.532], ["Si", 1.564, 4.344, 24.017], ["Si", 4.685, 4.344, 24.017], ["Rh", 0.004, 2.481, 24.225], ["Rh", 3.124, 2.481, 24.225], ["Rh", 1.564, 6.816, 24.243], ["Rh", 4.685, 6.816, 24.243], ["Rh", 0.004, 4.808, 25.903], ["Rh", 3.124, 4.808, 25.903], ["Rh", 1.564, 0.462, 25.921], ["Rh", 4.685, 0.462, 25.921], ["Si", 0.004, 7.28, 26.129], ["Si", 3.124, 7.28, 26.129], ["Si", 0.004, 2.378, 26.614], ["Si", 3.124, 2.378, 26.614], ["Si", 1.564, 4.304, 27.659], ["Si", 4.685, 4.304, 27.659], ["Si", 1.564, 8.083, 28.144], ["Si", 4.685, 8.083, 28.144], ["Rh", 0.004, 6.22, 28.353], ["Rh", 3.124, 6.22, 28.353], ["Rh", 1.564, 1.874, 28.37], ["Rh", 4.685, 1.874, 28.37], ["Mo", 3.122, 0.03, 13.253], ["Mo", 4.679, 2.185, 13.28], ["Mo", 0.001, 4.319, 13.337], ["Mo", 1.56, 6.482, 13.283], ["Mo", 4.68, 6.482, 13.283], ["Mo", 0.002, 0.03, 13.253], ["Mo", 1.559, 2.185, 13.28], ["Mo", 3.121, 4.319, 13.337], ["Mo", 4.68, -0.007, 11.023], ["Mo", 0.001, 2.18, 11.03], ["Mo", 1.56, 4.341, 11.031], ["Mo", 3.12, 6.505, 11.027], ["Mo", 0.0, 6.505, 11.027], ["Mo", 1.56, -0.007, 11.023], ["Mo", 3.121, 2.18, 11.03], ["Mo", 4.68, 4.341, 11.032], ["Rh", 0.006, 5.861, 17.799], ["Rh", 3.126, 5.861, 17.799], ["Rh", 1.564, 1.725, 17.698], ["Rh", 4.684, 1.725, 17.698], ["Si", 0.002, 8.424, 17.705], ["Si", 3.122, 8.424, 17.705], ["Si", 0.004, 3.537, 18.215], ["Si", 3.124, 3.537, 18.215], ["Si", 1.566, 5.441, 19.471], ["Si", 4.687, 5.441, 19.471], ["Si", 1.564, 0.596, 19.884], ["Si", 4.684, 0.596, 19.884], ["Rh", 0.003, 7.435, 20.075], ["Rh", 3.124, 7.435, 20.075], ["Rh", 1.564, 3.066, 20.158], ["Rh", 4.684, 3.066, 20.158], ["Rh", 0.005, 1.054, 21.782], ["Rh", 3.125, 1.054, 21.782], ["Rh", 1.566, 5.417, 21.818], ["Rh", 4.686, 5.417, 21.818], ["Si", 0.005, 3.535, 21.995], ["Si", 3.125, 3.535, 21.995], ["Si", 0.004, 7.334, 22.478], ["Si", 3.124, 7.334, 22.478], ["Mo", 4.682, 4.317, 15.756], ["Mo", 1.562, 4.317, 15.756], ["Mo", 1.562, 8.672, 15.508], ["Mo", 4.682, 8.672, 15.508], ["Mo", -0.004, 6.563, 15.398], ["Mo", 3.116, 6.563, 15.398], ["Mo", 0.002, 2.174, 15.524], ["Mo", 3.122, 2.174, 15.524]]}, "run_times": ["r²SCAN relaxation of a bulk crystal, in our DFT code (1 atoms): 4 s on 8 vCPUs (AMD EPYC).", "r²SCAN relaxation of a bulk crystal, in our DFT code (8 atoms): 17 s on 16 vCPUs (AMD EPYC).", "r²SCAN relaxation of the bulk crystals on their common plane lattice, in our DFT code (8 atoms): 33 s on 16 vCPUs (AMD EPYC).", "search for the stack's forms with the learned potentials PET-MAD-XS and PET-MAD, 2 runs (88 atoms): 341 to 394 s each on 16 vCPUs (AMD EPYC).", "r²SCAN relaxation of the stack, in our DFT code, 6 runs (87 to 88 atoms): 241 to 1,534 s each on 16 vCPUs (AMD EPYC, Intel Xeon).", "r²SCAN single point of a strained bulk crystal, in our DFT code (1 atoms): 22 s on 16 vCPUs (AMD EPYC).", "r²SCAN single point, in our DFT code, 3 runs (40 to 88 atoms): 819 to 7,024 s each on 16 vCPUs (Intel Xeon).", "r²SCAN relaxation of one of the parted halves, in our DFT code, 2 runs (40 to 48 atoms): 49 to 72 s each on 16 vCPUs (AMD EPYC, AMD EPYC 9755).", "PBEsol relaxation of a bulk crystal, in our DFT code (1 atoms): 6 s on 8 vCPUs (AMD EPYC).", "PBEsol relaxation of a bulk crystal, in our DFT code (8 atoms): 24 s on 16 vCPUs (AMD EPYC).", "PBEsol single point, in our DFT code, 3 runs (40 to 88 atoms): 144 to 1,079 s each on 16 vCPUs (AMD EPYC, AMD EPYC 9755).", "RPBE relaxation of a bulk crystal, in our DFT code (1 atoms): 6 s on 8 vCPUs (AMD EPYC).", "RPBE relaxation of a bulk crystal, in our DFT code (8 atoms): 48 s on 16 vCPUs (Intel Xeon).", "RPBE single point, in our DFT code, 3 runs (40 to 88 atoms): 247 to 494 s each on 16 vCPUs (AMD EPYC, Intel Xeon).", "r²SCAN transmission in our DFT code (168 atoms): 1,329 s on 32 vCPUs (AMD EPYC).", "PBEsol transmission in our DFT code (168 atoms): 1,945 s on 32 vCPUs (Intel Xeon).", "LAK transmission in our DFT code (168 atoms): 3,746 s on 32 vCPUs (Intel Xeon)."]}